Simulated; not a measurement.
{"formula": "ScCu4ZnGa2", "space_group": "R-3m", "property": "plasma frequency and Fermi velocity", "method": {"name": "r²SCAN", "program": "The DFT code and BoltzTraP2 26.3.1", "known_error": "In our tests on 28 metals, its plasma frequencies missed the measured ones by 13% in the median and were mostly too high, most of all in the magnets Fe and FeSn, at 1.7 and 2.6 times the measured."}, "notes": ["BoltzTraP2 interpolated the bands from 512 irreducible k-points. The sums over the Fermi surface are at 300 K, without spin–orbit coupling. The plasma frequency is Drude's, unscreened. All electrons are taken to have one mean free path λ, which isn't calculated. Correlations that make electrons heavier are left out."], "structure": {"cell": {"a": 4.154, "c": 22.558}, "sites": [["Sc", "3a", 0, 0, 0], ["Cu", "6c", 0, 0, 0.1284], ["Cu", "6c", 0, 0, 0.3941], ["Zn", "3b", 0, 0, 0.5], ["Ga", "6c", 0, 0, 0.2525]], "relaxed_in": "r²SCAN", "starting_structure": "a calculated one from the Alexandria database"}, "values": {"plasma_frequency_eV": 6.27, "rms_fermi_velocity_1e5_m_per_s": 7.05, "resistivity_times_mean_free_path_1e-16_ohm_m2": 9.19, "lowest_plasma_frequency_eV": 6.19, "highest_plasma_frequency_eV": 6.44, "resistivity_times_mean_free_path_along_best_axis_1e-16_ohm_m2": 8.72, "resistivity_times_mean_free_path_along_worst_axis_1e-16_ohm_m2": 9.45}, "ground_state": {"method": "r²SCAN", "program": "dft", "energy_above_hull_meV_per_atom": 92, "magnetic_order": "none"}, "notes_on_the_results": {"notes": ["The plasma frequency is 6.19 eV in the ab plane and 6.44 along c, with a root mean square of 6.27. On their own k-mesh, these sums have 0.43 states per eV and atom at the Fermi level.", "The resistivity times λ is 9.45 × 10⁻¹⁶ Ω m² in the ab plane and 8.72 along c, with a harmonic mean of 9.19."]}, "run_times": {"this_property": ["r²SCAN single point with band energies (8 atoms, 400 k-points, bands at 80 k-points): 15 s on 4 vCPUs (AMD EPYC).", "r²SCAN single point with band energies, 4 runs (8 atoms, 400 k-points): from 8 s (bands at 213 k-points) to 16 s (bands at 512 k-points) on 16 vCPUs, summing to 46 s.", "BoltzTraP2, band interpolation and Boltzmann transport, 3 runs (8 atoms, 6 bands): from 13 s (213 irreducible k-points) to 21 s (512 irreducible k-points) on 4 vCPUs (AMD EPYC), summing to 51 s.", "Together these used 17 vCPU-minutes."]}}